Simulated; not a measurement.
{"formula": "TiNi", "space_group": "Pm-3m", "property": "the elastic constants, and the bulk, shear and Young's moduli", "method": {"name": "small strains, starting from the crystal as relaxed in rVV10", "program": "VASP 6.6.1", "run_in": "rVV10", "as_run": ["VASP strained the relaxed crystal, in rVV10."], "in_general": "The cell is strained slightly along each independent direction, its atoms are relaxed, and the elastic constants are read from the stresses, in the ground state's own method and magnetic order. The moduli are Hill's means for a dense polycrystal at 0 K. They say how a perfect crystal gives at first, and nothing of when it yields or breaks. Our DFT code, VASP or ABINIT gives the forces and stresses, and our own scripts fit the constants to them. Outside our DFT code they also relax the atoms, and they correct VASP's stress for its cutoff."}, "notes": ["VASP strained the relaxed crystal, in rVV10."], "caution": "Some of these results are doubtful; see the notes after them.", "values": {"bulk_modulus_in_GPa": 162, "shear_modulus_in_GPa": 29, "Young's_modulus_in_GPa": 83}, "structure": {"cell": {"a": 3.019}, "sites": [["Ti", "1a", 0, 0, 0], ["Ni", "1b", 0.5, 0.5, 0.5]], "relaxed_in": "rVV10", "starting_structure": "a calculated one from the Materials Project"}, "notes_on_the_results": {"notes": ["Elastic constants in GPa (atoms relaxed under strains of about 2%): C₁₁ = 180, C₁₂ = 153, C₄₄ = 49.0.", "A polycrystal, by Hill's mean: bulk modulus 162 GPa, shear modulus 29.4 GPa, Young's modulus 83.1 GPa, Poisson's ratio 0.41. The crystal is so anisotropic that the mean is only a rough guide, since Reuss's and Voigt's bounds put the shear modulus between 23.9 and 34.8 GPa."]}, "run_times": {"this_calculation": ["The learned potential PET-OMat, finite-difference Hessian to precondition DFT's relaxation, 2 runs (2 atoms): 1 s each on 4 vCPUs (AMD EPYC).", "VASP, rVV10 relaxation in a fixed cell for the elastic constants, 2 runs (2 atoms, 27×27×27 k-mesh, 1 step): 2.0 to 5.6 min each on 16 vCPUs (AMD EPYC).", "Together these used 2.0 vCPU-hours."]}}